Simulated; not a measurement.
{"formula": "SrVO2(SeO3)F", "space_group": "Pbca", "property": "point defect", "of": {"defect": "Ni on V's site"}, "method": {"name": "DD-RSH-CAM supercell at one k-point, with the atoms held where r²SCAN left them after a search in PBEsol, and corrected for its size", "program": "VASP 6.6.1, with our DFT code for the band gap and the permittivities, and pydefect 0.10.1 for the correction", "known_error": "Only four levels of V to Ni in semiconductors were checked, which were 0.5 eV from measured ones on average and up to 1.2."}, "notes": ["Charges from +3 to −3 were calculated, in a supercell of 144 atoms whose images lie 12.7 Å apart. There, at one mean-value k-point, away from Γ, VASP relaxed 38 defect structures with PBEsol, and then, with r²SCAN, the best at each charge that the defect held. A relaxation stops, often at its first step in the second functional, once it is predicted to gain under 4 meV more in the first or 8 meV in the second, and that gain is counted. One that runs out of steps may have up to 50 meV left. The size correction (after Kumagai and Oba) uses a static permittivity of 7.0 to 12.9 by axis.", "Where Ni has a partly filled d or f shell, its levels are less sure, since its structures and spins come from semilocal functionals, and a hybrid too can misplace such a shell.", "Only the nearest neighbours are listed, so longer bonds may be left out.", "The remaining notes are on the crystal's structure and ground state.", "In our tests on thirteen oxides of pentavalent V, the gap in r²SCAN was from 13% narrower than the measured one to 30% wider, and more often wider."], "caution": "Some of these results are doubtful; see the notes after them.", "structure": {"cell": {"a": 8.033, "b": 12.888, "c": 9.806}, "sites": [["Sr", "8c", 0.136, 0.1792, 0.2341], ["V", "8c", 0.0862, 0.5962, 0.9511], ["Se", "8c", 0.1707, 0.5915, 0.5542], ["O", "8c", 0.0484, 0.0158, 0.373], ["O", "8c", 0.1284, 0.6122, 0.391], ["O", "8c", 0.1363, 0.1545, 0.5692], ["O", "8c", 0.1859, 0.6684, 0.8428], ["O", "8c", 0.2288, 0.0387, 0.0575], ["F", "8c", 0.0982, 0.7011, 0.1061]], "relaxed_in": "r²SCAN", "starting_structure": "a measured one from the Crystallography Open Database"}, "values": {"host_band_gap_eV": 6.34, "stable_charges": [2, 1, 0, -2, -3], "transition_levels": [{"charges": "+2/+1", "above_valence_band_eV": 1.34, "below_conduction_band_eV": 5.01}, {"charges": "+1/0", "above_valence_band_eV": 2.19, "below_conduction_band_eV": 4.16}, {"charges": "0/-2", "above_valence_band_eV": 4.23, "below_conduction_band_eV": 2.11}, {"charges": "-2/-3", "above_valence_band_eV": 5.57, "below_conduction_band_eV": 0.77}]}, "ground_state": {"method": "r²SCAN", "program": "our DFT code", "energy_above_hull_meV_per_atom": 0, "magnetic_order": "none"}, "notes_on_the_results": {"notes": ["VASP then ran DD-RSH-CAM on seven of the defect's structures and on the perfect cell, with the atoms held. Those are the states that were stable in r²SCAN or might become so, with any other spin that lay lowest in PBEsol but that neither of the two could hold, and the hybrid hasn't tested any other charge. The valence-band top is the perfect cell's highest level, moved by r²SCAN's step from its k-point to the true top, and the gap of 6.3 eV is DD-RSH-CAM's by our DFT code. DD-RSH-CAM's share of exact exchange falls from 100% at short range to 30% at long range, which is the inverse of the crystal's electronic permittivity, and is half way between at 0.4 Å. Where a band edge is made of d levels whose shell isn't full, DD-RSH-CAM's gap can be far too wide: by 1 to 3 eV in the monoxides from MnO to NiO (Liu et al., 2020, J. Phys.: Condens. Matter 32, 015502). In our tests it is 0.7 eV too wide in TiO₂, whose shell is empty, and in LiCoO₂, whose cobalt has no moment, it is 6.5 eV where HSE06 gives 4.2.", "As the Fermi level rises through the gap, the defect's charge goes from +2 to +1, then 0, then −2, then −3. (+2/+1) lies 1.34 eV above the valence-band top and 5.01 eV below the conduction-band bottom. (+1/0) lies 2.19 eV above the valence-band top and 4.16 eV below the conduction-band bottom. (0/−2) lies 4.23 eV above the valence-band top and 2.11 eV below the conduction-band bottom. It takes more than one electron at once (negative U), and there the charge −1 lies 0.72 eV higher. (−2/−3) lies 5.57 eV above the valence-band top and 0.77 eV below the conduction-band bottom.", "Counting from the valence-band top, the study from r²SCAN's energies, in HSE06's gap of 4.5 eV, has (+3/+1) at 0.34 eV; (+1/0) at 1.66 eV; (0/−1) at 2.86 eV; (−1/−2) at 3.22 eV; (−2/−3) at 4.03 eV. That puts (+3/+1) 4.15 eV, (+1/0) 2.83 eV, (0/−1) 1.62 eV, (−1/−2) 1.27 eV and (−2/−3) 0.46 eV below HSE06's conduction-band bottom.", "At a charge of −3, with two unpaired electrons and 90% of the atoms' spin on one Ni, it has 4 O at 1.86 to 2.06 Å, where V had 4 O at 1.62 to 1.96 Å. At a charge of −2, with three unpaired electrons and 92% of the atoms' spin on one Ni and one O, it has 4 O at 1.78 to 2.03 Å and 1 F at 2.16 Å, where V had 4 O at 1.62 to 1.96 Å and 1 F at 2.04 Å. At a charge of 0, with one unpaired electron and 86% of the atoms' spin on one Ni and one O, it has 4 O at 1.78 to 2.00 Å and 1 F at 1.89 Å, where V had 4 O at 1.62 to 1.96 Å and 1 F at 2.04 Å (of which 1 O is now 3.04 Å away), and lies 0.5 Å off the site, and one O atom has moved 1.9 Å off its site. At a charge of +1, with two unpaired electrons and 79% of the atoms' spin on one Ni and one O, it has 4 O at 1.72 to 1.99 Å and 1 F at 1.86 Å, where V had 4 O at 1.62 to 1.96 Å and 1 F at 2.04 Å (of which 1 O is now 3.04 Å away), and lies 0.5 Å off the site, and one O atom has moved 1.9 Å off its site. At a charge of +2, with one unpaired electron and 53% of the atoms' spin on one Ni, it has 5 O at 1.84 to 2.01 Å and 1 F at 1.97 Å, where V had 4 O at 1.62 to 1.96 Å and 1 F at 2.04 Å, and one O atom has moved 1.5 Å towards the defect's site, and two O have formed a bond of 1.44 Å.", "At a charge of 0, DD-RSH-CAM leaves a force of 5.0 eV/Å, net of any in the perfect cell, on an atom, so that state might gain up to some tenths of an eV by relaxing.", "In r²SCAN another spin lay about as low at a charge of 0 and −2. The hybrid may not have been run with that spin, so such a charge may be more stable than it seems here.", "In the study in r²SCAN, the last hole at a charge of +2 is bound hardly more deeply, if at all, than one that traps itself in the perfect crystal, which gains 0.69 eV with its self-interaction avoided. So it may belong or pass to the host, and that charge may not be stable. In the study in r²SCAN, the last electron at a charge of −3 is bound hardly more deeply, if at all, than one that traps itself in the perfect crystal, which gains 0.97 eV with its self-interaction avoided. So it may belong or pass to the host, and that charge may not be stable."]}, "run_times": {"this_property": ["Our DFT code, r²SCAN DFPT permittivity and Born charges with their ground state (72 atoms, 12 k-points, further k-points of its own for the field's response): 85 s on 16 vCPUs (AMD EPYC).", "Our DFT code, RPA@r²SCAN dielectric matrix at one q-point with its ground state (72 atoms, 1 k-point, 4,235 empty bands, 100 eV screening cutoff): 7.4 min on 16 vCPUs (AMD EPYC).", "Our DFT code, DD-RSH-CAM single point (72 atoms, 4 k-points): 5.2 min on 32 vCPUs (AMD EPYC).", "Our DFT code, DD-RSH-CAM's screened stand-in single point with band energies (72 atoms, 4 k-points, bands at 1 k-point): 5.4 min on 32 vCPUs (Intel Xeon).", "Our DFT code, r²SCAN single point (72 atoms, 12 k-points): 19 s on 16 vCPUs (AMD EPYC).", "Our DFT code, HSE06 single point with band energies (72 atoms, 4 k-points, bands at 1 k-point): 4.0 min on 32 vCPUs (AMD EPYC).", "Our DFT code, r²SCAN single point with band energies (72 atoms, 24 k-points, bands at 4 k-points): 27 s on 16 vCPUs (AMD EPYC).", "Our DFT code, r²SCAN DFPT Γ-point phonons, permittivity and Born charges with their ground state (72 atoms, 12 k-points, further k-points of its own for the field's response): 7.2 min on 16 vCPUs (AMD EPYC).", "pydefect, finite-size charge corrections, 51 runs: 2 to 5 s each on 4 vCPUs, summing to 2.5 min.", "Its runs, timed or not, include those on the perfect crystal, and the semilocal search for the defect's structures."]}}